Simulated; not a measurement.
{"series": "Core levels of the products of the adsorption of compounds of Al on bare Pt(111)", "what_changes": "the ligands", "about": "These values are gathered from the members' own records, and the series may have further members that aren't given here. A pair of members is compared in the methods that have both. The methods disagree on it if two put it in opposite orders, each by more than any stated margin, and it's otherwise too close to tell if one is within that margin. Signs are counted likewise. A percentage is null where the mean size is within the margin. Agreement between methods doesn't show that they're right.", "quantities": [{"quantity": "Al 2p3/2 binding energy from the Fermi level, in eV", "methods_and_checks": ["Plane-wave PAW DFT in VASP 6.6.1, as the difference of total energies with and without a core hole, corrected on a surface for the hole's periodic images. Each functional takes the same structure, which r²SCAN+rVV10 in our DFT code relaxed, mostly from a learned potential's proposal. Each element's binding energies are tied to one measured line, so the functionals' agreement on their size shows little, and it's their changes between members that test them. The runs have a frozen core, and on our test molecules r²SCAN's 2p shifts of Al, Si, P and S were on average 6 to 7% larger than all-electron PySCF's, by up to 0.6 eV, and some metals' were off by as large a share or more. A small shift whose initial- and final-state parts nearly cancel can be off by a larger one. A member with unlike atoms of an element gives the sort that its note names. Unless the quantity names an element, that atom can be of another element from one member to the next, as the one that binds comes first. Outside metals each face has its own zero, its vacuum level, so a change of binding energy between faces includes that of their potentials, and spectra wouldn't show it as it stands. Members can differ in their site and coverage, and their own records have the known errors."], "members": [{"member": "AlMe3", "note": "2p3/2 of Al in CH3Al, bonded to C, and to 3 Pt of the surface; its sort is unchecked against measurements", "r²SCAN": 72.37, "RPBE": 72.44, "PBEsol": 72.42}, {"member": "AlEt3", "note": "2p3/2 of Al in C2H5Al, bonded to C, and to 3 Pt of the surface; its sort is unchecked against measurements", "r²SCAN": 72.28, "RPBE": 72.36, "PBEsol": 72.34}], "agreement": {"margin": 0.1, "all methods": {"on_each_member's_sign": {"agree": 2, "disagree": 0}, "on_each_pair's_order": {"agree": 0, "disagree": 0, "too_close_to_tell": 1}}, "RPBE against r²SCAN": {"on_each_member's_sign": {"agree": 2, "disagree": 0}, "on_each_pair's_order": {"agree": 0, "disagree": 0, "too_close_to_tell": 1}, "mean_difference": 0.075, "mean_absolute_difference_as_percent_of_the_mean_size": 0.1, "mean_absolute_difference_in_changes_between_members_as_percent_of_their_mean_size": null}, "PBEsol against r²SCAN": {"on_each_member's_sign": {"agree": 2, "disagree": 0}, "on_each_pair's_order": {"agree": 0, "disagree": 0, "too_close_to_tell": 1}, "mean_difference": 0.055, "mean_absolute_difference_as_percent_of_the_mean_size": 0.1, "mean_absolute_difference_in_changes_between_members_as_percent_of_their_mean_size": null}}}, {"quantity": "shift of the named atom's line from the free molecule's, in eV", "methods_and_checks": ["Plane-wave PAW DFT in VASP 6.6.1, as the difference of total energies with and without a core hole, corrected on a surface for the hole's periodic images. Each functional takes the same structure, which r²SCAN+rVV10 in our DFT code relaxed, mostly from a learned potential's proposal. Each element's binding energies are tied to one measured line, so the functionals' agreement on their size shows little, and it's their changes between members that test them. The runs have a frozen core, and on our test molecules r²SCAN's 2p shifts of Al, Si, P and S were on average 6 to 7% larger than all-electron PySCF's, by up to 0.6 eV, and some metals' were off by as large a share or more. A small shift whose initial- and final-state parts nearly cancel can be off by a larger one. A member with unlike atoms of an element gives the sort that its note names. Unless the quantity names an element, that atom can be of another element from one member to the next, as the one that binds comes first. Outside metals each face has its own zero, its vacuum level, so a change of binding energy between faces includes that of their potentials, and spectra wouldn't show it as it stands. Members can differ in their site and coverage, and their own records have the known errors."], "members": [{"member": "AlMe3", "note": "2p3/2 of Al in CH3Al, bonded to C, and to 3 Pt of the surface; counted from free AlMe3's Al bonded to 3 C; its sort is unchecked against measurements", "r²SCAN": -1.18, "RPBE": -1.31, "PBEsol": -1.06}, {"member": "AlEt3", "note": "2p3/2 of Al in C2H5Al, bonded to C, and to 3 Pt of the surface; counted from free AlEt3's Al bonded to 3 C; its sort is unchecked against measurements", "r²SCAN": -0.84, "RPBE": -0.96, "PBEsol": -0.7}], "agreement": {"margin": 0.1, "all methods": {"on_each_member's_sign": {"agree": 2, "disagree": 0}, "on_each_pair's_order": {"agree": 1, "disagree": 0}}, "RPBE against r²SCAN": {"on_each_member's_sign": {"agree": 2, "disagree": 0}, "on_each_pair's_order": {"agree": 1, "disagree": 0}, "mean_difference": -0.125, "mean_absolute_difference_as_percent_of_the_mean_size": 12.4, "mean_absolute_difference_in_changes_between_members_as_percent_of_their_mean_size": 2.9}, "PBEsol against r²SCAN": {"on_each_member's_sign": {"agree": 2, "disagree": 0}, "on_each_pair's_order": {"agree": 1, "disagree": 0}, "mean_difference": 0.13, "mean_absolute_difference_as_percent_of_the_mean_size": 12.9, "mean_absolute_difference_in_changes_between_members_as_percent_of_their_mean_size": 5.9}}}, {"quantity": "C 1s binding energy from the Fermi level, in eV", "methods_and_checks": ["Plane-wave PAW DFT in VASP 6.6.1, as the difference of total energies with and without a core hole, corrected on a surface for the hole's periodic images. Each functional takes the same structure, which r²SCAN+rVV10 in our DFT code relaxed, mostly from a learned potential's proposal. Each element's binding energies are tied to one measured line, so the functionals' agreement on their size shows little, and it's their changes between members that test them. The runs have a frozen core, and on our test molecules r²SCAN's 2p shifts of Al, Si, P and S were on average 6 to 7% larger than all-electron PySCF's, by up to 0.6 eV, and some metals' were off by as large a share or more. A small shift whose initial- and final-state parts nearly cancel can be off by a larger one. A member with unlike atoms of an element gives the sort that its note names. Unless the quantity names an element, that atom can be of another element from one member to the next, as the one that binds comes first. Outside metals each face has its own zero, its vacuum level, so a change of binding energy between faces includes that of their potentials, and spectra wouldn't show it as it stands. Members can differ in their site and coverage, and their own records have the known errors."], "members": [{"member": "AlMe3", "note": "1s of C in CH3, bonded to 3 H, and to Pt of the surface; its sort is unchecked against measurements", "r²SCAN": 282.95, "RPBE": 283.03, "PBEsol": 283.01}, {"member": "AlEt3", "note": "1s of C in C2H5, bonded to 2 H and C, and to Pt of the surface; its sort is unchecked against measurements", "r²SCAN": 283.25, "RPBE": 283.31, "PBEsol": 283.35}], "agreement": {"margin": 0.1, "all methods": {"on_each_member's_sign": {"agree": 2, "disagree": 0}, "on_each_pair's_order": {"agree": 1, "disagree": 0}}, "RPBE against r²SCAN": {"on_each_member's_sign": {"agree": 2, "disagree": 0}, "on_each_pair's_order": {"agree": 1, "disagree": 0}, "mean_difference": 0.07, "mean_absolute_difference_as_percent_of_the_mean_size": 0.0, "mean_absolute_difference_in_changes_between_members_as_percent_of_their_mean_size": 6.7}, "PBEsol against r²SCAN": {"on_each_member's_sign": {"agree": 2, "disagree": 0}, "on_each_pair's_order": {"agree": 1, "disagree": 0}, "mean_difference": 0.08, "mean_absolute_difference_as_percent_of_the_mean_size": 0.0, "mean_absolute_difference_in_changes_between_members_as_percent_of_their_mean_size": 13.3}}}, {"quantity": "shift from the substrate's own line, of a surface atom that the species has changed, in eV", "methods_and_checks": ["Plane-wave PAW DFT in VASP 6.6.1, as the difference of total energies with and without a core hole, corrected on a surface for the hole's periodic images. Each functional takes the same structure, which r²SCAN+rVV10 in our DFT code relaxed, mostly from a learned potential's proposal. Each element's binding energies are tied to one measured line, so the functionals' agreement on their size shows little, and it's their changes between members that test them. The runs have a frozen core, and on our test molecules r²SCAN's 2p shifts of Al, Si, P and S were on average 6 to 7% larger than all-electron PySCF's, by up to 0.6 eV, and some metals' were off by as large a share or more. A small shift whose initial- and final-state parts nearly cancel can be off by a larger one. A member with unlike atoms of an element gives the sort that its note names. Unless the quantity names an element, that atom can be of another element from one member to the next, as the one that binds comes first. Outside metals each face has its own zero, its vacuum level, so a change of binding energy between faces includes that of their potentials, and spectra wouldn't show it as it stands. Members can differ in their site and coverage, and their own records have the known errors."], "members": [{"member": "AlMe3", "note": "4f7/2 of surface Pt bonded to 9 Pt, and to C of the species; its sort is unchecked against measurements", "r²SCAN": 0.48, "RPBE": 0.39, "PBEsol": 0.35}, {"member": "AlEt3", "note": "4f7/2 of surface Pt bonded to 9 Pt, and to C of the species; its sort is unchecked against measurements", "r²SCAN": 0.47, "RPBE": 0.38, "PBEsol": 0.35}], "agreement": {"margin": 0.1, "all methods": {"on_each_member's_sign": {"agree": 2, "disagree": 0}, "on_each_pair's_order": {"agree": 0, "disagree": 0, "too_close_to_tell": 1}}, "RPBE against r²SCAN": {"on_each_member's_sign": {"agree": 2, "disagree": 0}, "on_each_pair's_order": {"agree": 0, "disagree": 0, "too_close_to_tell": 1}, "mean_difference": -0.09, "mean_absolute_difference_as_percent_of_the_mean_size": 18.9, "mean_absolute_difference_in_changes_between_members_as_percent_of_their_mean_size": null}, "PBEsol against r²SCAN": {"on_each_member's_sign": {"agree": 2, "disagree": 0}, "on_each_pair's_order": {"agree": 0, "disagree": 0, "too_close_to_tell": 1}, "mean_difference": -0.125, "mean_absolute_difference_as_percent_of_the_mean_size": 26.3, "mean_absolute_difference_in_changes_between_members_as_percent_of_their_mean_size": null}}}]}